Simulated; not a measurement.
{"formula": "Sr8Ga2Al", "space_group": "C2/m", "property": "relaxed structure and formation energy", "method": {"name": "r²SCAN", "program": "dft", "known_error": "On alloys and other crystals with few anions or none in our tests, it missed measured formation enthalpies by 0.05 eV per atom and volumes by 1.5% on average. Its competing phases and elements may have used any of our builds. Put on one zero, their energies agreed within 0.13 meV per atom in nine of ten, but about one magnetic run in fifty ended in another state."}, "notes": ["A learned potential took the relaxation's first steps, and DFT finished it. No distortion of lower symmetry was looked for, except any that an order of spins or orbitals brings, so the crystal may be unstable against one.", "The hull is built from a list of measured and predicted phases of these elements, in the same method. Most of those were relaxed by a learned potential and then loosely by DFT, which in a few left the potential's cell as it was.", "The states at the Fermi level are averaged over about 0.1 eV.", "A label such as Sr1 counts that element's sites, in the structure's order.", "The formation energy is relative to fcc Sr (ferromagnetic in r²SCAN, unlike the real metal; the moments lower that metal by about 8 meV per Sr atom), α-Ga and fcc Al.", "Our list of phases has no other structure of this formula, so none was compared."], "caution": "Some of these results are doubtful; see the notes after them.", "structure": {"cell": {"a": 20.053, "b": 5.68, "c": 7.958, "beta": 109.35}, "sites": [["Sr", "4i", 0.0976, 0, 0.4516], ["Sr", "4i", 0.1709, 0, 0.9637], ["Sr", "4i", 0.2987, 0, 0.6868], ["Sr", "4i", 0.4671, 0, 0.2079], ["Ga", "4i", 0.3175, 0, 0.3005], ["Al", "2a", 0, 0, 0]], "relaxed_in": "r²SCAN", "before_relaxation": {"source": "a calculated one from the Alexandria database", "space_group": "C2/m", "cell": {"a": 19.963, "b": 5.722, "c": 7.999, "beta": 109.67}, "sites": [["Sr", "4i", 0.0972, 0, 0.4526], ["Sr", "4i", 0.1708, 0, 0.9635], ["Sr", "4i", 0.3007, 0, 0.6894], ["Sr", "4i", 0.4682, 0, 0.2091], ["Ga", "4i", 0.3185, 0, 0.3024], ["Al", "2a", 0, 0, 0]]}}, "values": {"formation_energy_eV_per_atom": -0.213, "energy_above_hull_meV_per_atom": 22, "cohesive_energy_eV_per_atom": 2.36, "band_gap_eV": 0.0, "states_at_fermi_level_per_eV_per_atom": 0.32, "unenhanced_sommerfeld_coefficient_mJ_per_K2_per_mol_of_atoms": 0.75, "density_g_per_cm3": 3.37, "volume_Å3_per_atom": 38.87, "magnetic_order": "ferromagnetic", "kind_of_order_is_decided_in_this_method": false, "net_moment_μB_per_formula_unit": 0.98, "dimensions_of_bonding": 3, "is_polar": false, "nearest_neighbours_Å": {"Sr–Ga": 3.22, "Sr–Al": 3.46}, "neighbours": {"Sr1": "1 Al at 3.48 Å, 2 Ga at 3.55 Å and 9 Sr at 3.84 to 4.41 Å", "Sr2": "3 Ga (1 at 3.26 and 2 at 3.59 Å), 1 Al at 3.53 Å and 6 Sr (1 at 3.85, 4 at 3.88 and 1 at 3.89 Å)", "Sr3": "3 Ga (1 at 3.22 and 2 at 3.70 Å) and 8 Sr at 3.84 to 4.11 Å", "Sr4": "1 Ga at 3.32 Å, 2 Al at 3.46 Å and 10 Sr at 3.88 to 4.49 Å", "Ga": "9 Sr at 3.22 to 3.70 Å", "Al": "8 Sr (4 at 3.46, 2 at 3.48 and 2 at 3.53 Å) [cube]"}, "lowest_mixture_of_other_formulas": [{"formula": "Sr", "share_of_atoms": 0.416}, {"formula": "Sr8Ga7", "space_group": "P2_13", "share_of_atoms": 0.39, "formation_energy_eV_per_atom": -0.481, "structure_is_from": "the Materials Project"}, {"formula": "Sr8Al7", "space_group": "P2_13", "share_of_atoms": 0.195, "formation_energy_eV_per_atom": -0.244, "structure_is_from": "the Materials Project"}], "energy_above_that_mixture_meV_per_atom": 22}, "notes_on_the_results": {"notes": ["The magnetic order is undecided, since the lowest states are too close to rank with confidence. DFT often gives a metal weak moments that the real one lacks, so this one's may not be real."]}, "run_times": {"relaxation_and_ground_state": ["The learned potential PET-MAD, first guess at the structure, which DFT may not use (11 atoms): 18 s on 4 vCPUs (Intel Xeon).", "r²SCAN single point, 2 runs (11 atoms): 14 s (72 k-points, light settings) and 21 s (24 k-points, spin-polarised) on 4 vCPUs (AMD EPYC).", "r²SCAN single point, 9 runs (spin-polarised, light settings): from 13 s (11 atoms, 72 k-points) to 2.5 min (44 atoms, 36 k-points) on 16 vCPUs, summing to 5.4 min.", "r²SCAN relaxation, 4 runs (spin-polarised): from 37 s (11 atoms, 240 k-points, 2 steps) to 91 s (22 atoms, 120 k-points, 4 steps) on 16 vCPUs (AMD EPYC), summing to 3.9 min.", "r²SCAN single point with band energies, 2 runs (11 atoms, 240 k-points, spin-polarised): 39 s (bands at 10 k-points) and 50 s (bands at 180 k-points) on 16 vCPUs (AMD EPYC).", "Together these used 2.9 vCPU-hours."]}}